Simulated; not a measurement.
{"formula": "Sn2(SO4)3", "space_group": "P-1", "property": "refractive index and optical absorption", "method": {"name": "r²SCAN by independent particles, moved to HSE06's gap, without excitons, local fields, phonons or spin–orbit coupling", "program": "dft", "known_error": "In our tests on 54 crystals with direct gaps over 1.2 eV, it missed the refractive index measured below the gap by 3% on average, while Abbe numbers were about a quarter too high, and absorption near the edge was often only half the measured."}, "notes": ["Local fields would lower the index and the absorption most for light polarised perpendicular to its layers. In our tests on four layered semiconductors, that index less the one within the layers was 0.2 to 0.6 too high, so a large birefringence may be half the real one, and a small one many times too small or of the wrong sign.", "Coordinates of k are in the reciprocal axes of the conventional cell.", "The remaining notes are on the crystal's structure and ground state.", "The gap in r²SCAN is typically 20 to 30% too narrow, by our tests."], "values": {"refractive_index_at_long_wavelengths": 1.72, "electronic_permittivity": 2.97, "refractive_index_at_589_nm": 1.75, "refractive_index_at_589_nm_by_polarisation": {"at 28° from b": 1.73, "at 42° from a": 1.76, "at 37° from c": 1.76}, "birefringence_at_long_wavelengths": 0.031, "birefringence_at_589_nm": 0.035, "abbe_number": 41, "onset_of_direct_absorption_at_1_per_μm_eV": 4.89, "onset_above_band_gap_eV": 0.22, "onset_of_direct_absorption_at_10_per_μm_eV": 6.14, "direct_absorption_at_589_nm_per_μm": 0, "efficiency_of_an_ideal_solar_cell_0.5_μm_thick_by_direct_absorption_percent": 0.0}, "structure": {"cell": {"a": 4.866, "b": 8.196, "c": 12.192, "alpha": 89.03, "beta": 86.52, "gamma": 73.25}, "sites": [["Sn", "1a", 0, 0, 0], ["Sn", "1b", 0, 0, 0.5], ["Sn", "2i", 0.2101, 0.4787, 0.2439], ["S", "2i", 0.1388, 0.8433, 0.7501], ["S", "2i", 0.3689, 0.2855, 0.5146], ["S", "2i", 0.3654, 0.2787, 0.9579], ["O", "2i", 0.0436, 0.7011, 0.7125], ["O", "2i", 0.0585, 0.0676, 0.1566], ["O", "2i", 0.109, 0.9748, 0.6613], ["O", "2i", 0.1951, 0.3579, 0.6108], ["O", "2i", 0.2065, 0.3582, 0.0564], ["O", "2i", 0.2795, 0.1391, 0.4688], ["O", "2i", 0.2917, 0.1146, 0.9339], ["O", "2i", 0.3139, 0.7768, 0.0243], ["O", "2i", 0.3248, 0.7912, 0.4511], ["O", "2i", 0.3217, 0.3847, 0.8609], ["O", "2i", 0.3746, 0.4025, 0.4241], ["O", "2i", 0.4346, 0.7893, 0.7814]], "relaxed_in": "r²SCAN", "starting_structure": "a calculated one from the Open Quantum Materials Database"}, "ground_state": {"method": "r²SCAN", "program": "dft", "energy_above_hull_meV_per_atom": 1, "magnetic_order": "none"}, "notes_on_the_results": {"notes": ["Every transition is moved up by 0.87 eV, which makes the least direct gap 4.85 eV, as in HSE06. The band gap in HSE06 is 4.67 eV, and without phonons nothing is absorbed between the two.", "The transition across r²SCAN's least direct gap, at a point near k = (0.26, 0.07, 0.19), is weak: its Kane energy 2|p|²/m is 0.14 eV, as a mean over polarisations. The first transition at that point whose mean Kane energy is 1 eV or more lies 1.92 eV higher.", "Some polarisation reaches 1 per μm at 4.85 eV, and at 5.17 eV all of them do, a spread of 0.32 eV. The first polarisation lies at 41° from a and the last at 35° from b, 64° apart.", "Up to 12 eV, the mean ε₂, smoothed, has peaks of 0.59 at 5.3 eV, 4.2 at 7.3 eV and 3.7 at 11.7 eV.", "The mean indices, the absorption, its onsets and the efficiency are from n and k averaged over the three principal polarisations, whose permittivities are the eigenvalues of the complex tensor. The electronic permittivity is the mean of those eigenvalues in the static limit, and so needn't be the mean index squared.", "The onsets share the error of HSE06's gap. In our tests on crystals other than halides to which it gave 4 to 6 eV, HSE06 missed 14 measured band gaps by 0.4 eV on average, nearly always too narrow, and 28 edges of absorption by as much, either way."]}, "run_times": {"this_property": ["HSE06 single point with band energies (34 atoms, 16 k-points, bands at 6 k-points): 56 s on 16 vCPUs (AMD EPYC).", "r²SCAN single point with independent-particle optics, 2 runs (34 atoms, 48 k-points): 25 s (1 k-point for the optics, 58 empty bands) and 11 min (100 empty bands) on 16 vCPUs (AMD EPYC).", "Together these used 3.2 vCPU-hours."]}}